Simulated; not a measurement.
{"formula": "Zr6RuAs2", "space_group": "P-62m", "property": "orbital make-up of the electronic states", "method": {"name": "r²SCAN, with Löwdin's projections of the states", "program": "our DFT code", "known_error": "In our tests on 61 crystals, our DFT code and VASP agreed within 0.05 eV on a centre and 1 point on a share nine times in ten, but another choice of orbitals often changes a share by 10 to 60% of itself, and typically moves a centre by 0.1 eV, or by 0.3 for an early metal's d and 0.7 for a metal's p."}, "notes": ["Our DFT code projects the states on free atoms' orbitals, made orthogonal by Löwdin's method, and our own script averages over energy, so counts and shares are approximate.", "A shell's centre is the mean energy of the middle 80% of its filled states, over all its element's atoms, and its marks are the means around their 10% and 90% points. Its count includes its share of the bonds, so a formally empty shell has one too.", "Energies are from the Fermi level, and states are counted down to −12 eV, or −17 for Zr 4d, As 4s and As 4p. A shell may have gaps between its marks, so its centre is a mean and needn't be a level. Weight in a distant band can pull a mark far out, and the centre too.", "Densities of states are of both spins, and are converged to about 5%, except beside narrow peaks and in dips. Those at the Fermi level are averaged over about 0.1 eV, so beside a steep edge they take in its tail.", "The rest of the states lies in shells that aren't named, such as most elements' outer s, or in no orbital, as between the atoms. Most metals' empty p shells aren't projected on, so their neighbours' counts and shares take in part of that weight."], "values": {"filled_shells": {"Zr 4d": {"electrons_per_atom": 3.1, "centre_eV": -1.88, "lower_mark_eV": -4.6, "upper_mark_eV": -0.3}, "Ru 4d": {"electrons_per_atom": 7.3, "centre_eV": -2.75, "lower_mark_eV": -3.6, "upper_mark_eV": -1.2}, "As 4s": {"electrons_per_atom": 1.5, "centre_eV": -11.65, "lower_mark_eV": -12.1, "upper_mark_eV": -9.9}, "As 4p": {"electrons_per_atom": 3.8, "centre_eV": -3.83, "lower_mark_eV": -5.1, "upper_mark_eV": -1.8}}, "states_at_the_fermi_level_per_eV_per_atom": 1.07, "mean_states_per_eV_per_atom_in_ranges_from_the_fermi_level": {"−1.5 to 0 eV": 0.93, "−0.3 to 0 eV": 0.9, "0 to 0.3 eV": 0.79, "0 to 1.5 eV": 0.62}, "shares_at_the_fermi_level_percent": {"Zr 4d": 75, "Ru 4d": 9, "As 4p": 2, "the rest": 14}, "states_at_the_fermi_level_per_eV_per_atom_of_its_element": {"Zr 4d": 1.2, "Ru 4d": 0.83, "As 4s": 0.013, "As 4p": 0.1}}, "structure": {"cell": {"a": 7.593, "c": 3.587}, "sites": [["Zr", "3f", 0.4145, 0, 0], ["Zr", "3g", 0.7454, 0, 0.5], ["Ru", "1a", 0, 0, 0], ["As", "2d", "1/3", "2/3", 0.5]], "relaxed_in": "r²SCAN", "starting_structure": "a calculated one from the Open Quantum Materials Database"}, "ground_state": {"method": "r²SCAN", "program": "our DFT code", "energy_above_hull_meV_per_atom": 62, "magnetic_order": "none"}, "notes_on_the_results": {"notes": ["Within 1.5 eV of the Fermi level the density of states, per eV and atom and averaged over about 0.1 eV, is highest (1.22) at −0.80 eV. It stays above half of that from −1.53 to +0.33 eV, which reaches beyond those 1.5 eV. Within 1.5 eV of the Fermi level it is lowest (0.40) at +0.85 eV."]}, "run_times": {"this_property": ["Our DFT code, r²SCAN single point with density of states (9 atoms, 360 k-points, 1,800-point k-mesh for the density of states): 22 s on 16 vCPUs (AMD EPYC)."]}}